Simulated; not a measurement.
{"formula": "CsScPo2", "space_group": "P6_3/mmc", "property": "spin–orbit splittings at the band edges", "method": {"name": "r²SCAN with spin–orbit coupling", "program": "dft", "known_error": "In our tests on 11 semiconductors with no atom heavier than tellurium, r²SCAN's split-off energies were typically 5% under the measured ones (in Carrier and Wei, arXiv:cond-mat/0403409), while its gaps are usually too narrow, and its spin splittings have had only one test against measurement (Sakano et al., arXiv:1205.3005)."}, "notes": ["The bands, and so the gap, were made self-consistent with spin–orbit coupling, with no atom moved.", "The crystal has an inversion, which with time reversal keeps every level twofold, so no band's spins are split.", "The remaining notes are on the crystal's structure and ground state.", "Nearly all the compounds of Po from which the hull is built are copies of like elements' compounds, so a missing competing phase is likelier than usual.", "Without spin–orbit coupling, the gap in r²SCAN+rVV10 of a compound of Pb, Bi or Po can be far wider than the real one, as it is in PbTe and Bi₂Te₃.", "With spin–orbit coupling a gap in r²SCAN+rVV10 is usually too narrow, so it needn't be nearer the real one than the gap without."], "caution": "Some of these results are doubtful; see the notes after them.", "structure": {"cell": {"a": 4.422, "c": 17.921}, "sites": [["Cs", "2c", "1/3", "2/3", 0.25], ["Sc", "2a", 0, 0, 0], ["Po", "4f", "1/3", "2/3", 0.5924]], "relaxed_in": "r²SCAN+rVV10", "starting_structure": "a guess, made by putting other elements into another crystal's structure, with its cell estimated from like compounds, by learned potentials and a fit to DFT's volumes"}, "values": {"r²SCAN_gap_without_the_coupling_eV": 0.95, "r²SCAN_gap_with_the_coupling_eV": 0.17, "valence_top_at": "Γ", "conduction_bottom_at": "M", "valence_spin_splitting_meV": 0, "valence_spin_splitting_coefficient_α_eV_Å": 0, "conduction_spin_splitting_meV": 0, "conduction_spin_splitting_coefficient_α_eV_Å": 0}, "ground_state": {"method": "r²SCAN+rVV10", "program": "dft", "energy_above_hull_meV_per_atom": 0, "magnetic_order": "none"}, "notes_on_the_results": {"notes": ["In so narrow a gap the coupling may have inverted the bands, which this calculation doesn't check.", "Without the coupling, neither edge is a threefold level that lies clear of the other bands, so no split-off energy is given."]}, "run_times": {"this_property": ["r²SCAN single point, 2 runs (8 atoms): 20 s (50 k-points) and 24 s (243 k-points) on 4 vCPUs (Intel Xeon).", "r²SCAN single point with band energies, 2 runs (8 atoms, 98 k-points): 16 s (bands at 8 k-points) and 30 s (bands at 53 k-points) on 4 vCPUs (Intel Xeon).", "r²SCAN+SOC single point with band energies (8 atoms, 72 k-points, with a search for the band edges over many further k-points): 2.7 min on 16 vCPUs (Intel Xeon).", "Together these used 49 vCPU-minutes."]}}